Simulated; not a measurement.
{"formula": "HfGeTe", "space_group": "P4/nmm", "property": "band gap", "method": {"name": "HSE06, without phonons or spin–orbit coupling, but for the values that name the coupling", "program": "dft", "known_error": "In our tests HSE06 closed several narrow gaps, of up to 0.3 eV, and an optical one of 0.75 eV. A zero can also be false where the real crystal has a lower symmetry."}, "notes": ["The calculation keeps the crystal's symmetry, so it could miss a gap that needs orbitals or charges to order, or atoms to pair.", "The remaining notes are on the crystal's structure and ground state.", "A real form can lie above another if it is made at high pressure or temperature. DFT can also misrank two forms, as r²SCAN puts rutile above anatase, and hcp Co above bcc."], "caution": "The crystal's structure or ground state is in some doubt; see the notes after the results.", "values": {"band_gap_eV": 0.0, "band_gap_with_spin_orbit_eV": 0.0}, "structure": {"origin_choice": 2, "cell": {"a": 3.87, "c": 8.597}, "sites": [["Hf", "2c", 0.25, 0.25, 0.2441], ["Ge", "2a", 0.75, 0.25, 0], ["Te", "2c", 0.25, 0.25, 0.6239]], "relaxed_in": "r²SCAN", "starting_structure": "a measured one from the Crystallography Open Database"}, "ground_state": {"method": "r²SCAN", "program": "dft", "energy_above_hull_meV_per_atom": 32, "band_gap_eV": 0.0, "band_gap_with_spin_orbit_eV": 0.0, "magnetic_order": "none"}, "notes_on_the_results": {"notes": ["The valence and conduction bands overlap, by at least 0.41 eV.", "When HSE06 is made self-consistent with spin–orbit coupling, any gap is still under 0.05 eV.", "The remaining notes are on the crystal's structure and ground state.", "Started from a learned potential's guess instead, DFT relaxes the crystal into another form, with space group P4/nmm and 23.75 Å³ per atom, which is 32 meV per atom lower.", "The crystal lies 32 meV per atom above another structure of this formula, one from the Materials Project in space group P4/nmm too but with its atoms arranged differently."]}, "run_times": {"this_property": ["HSE06 single point with band energies (6 atoms, 128 k-points, bands at 10 k-points): 1.8 min on 16 vCPUs (Intel Xeon).", "HSE06+SOC single point with band energies (6 atoms, 128 k-points, bands at 3 k-points): 5.6 min on 16 vCPUs (Intel Xeon).", "Together these used 2.0 vCPU-hours."]}}